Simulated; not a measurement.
{"material": "amorphous SiO₂/largely crystalline HfO₂ with an oxide layer of 50% Be and 50% In", "family": "dipole layers between amorphous silica and largely crystalline hafnia", "design": {"dopant": "Be", "codopant": "In", "share": 50}, "added_cations_1e14_per_cm2": {"Be": 3.63, "In": 3.63}, "method": "Learned potentials made this structure. NEP89 quenched the two films, and PET-MAD relaxed them, and then, with every mass set to 25 u, melted the middle of the stack at 5000 K, held it at 3200 K for 4.5 ps, cooled it to 1400 K in 9 ps and then to 100 K, and relaxed it. r²SCAN at 500 eV (PAW, Γ point, dipole correction) then relaxed it for up to 12 steps, towards 0.12 eV/Å. Atoms tagged 0 stayed where the potentials put them, and those tagged 2 moved as one body. The undoped stacks' and crystalline oxides' values were calculated beforehand in the DFT code, with the same PAW files. A threshold shift is the vacuum step of a blank, which is the same stack with a layer of HfO₂, less this stack's.", "check_against_measurements": "This method missed its check: for six elements, differences between mean shifts were 0.32 V off, where 0.25 was allowed and predicting no change gives 0.44. That supports a large change's direction, and not its size. The other quantities are unchecked. No measured shift was compared for Be. No measured shift was compared for In.", "limits": "There is no silicon channel, gate metal or fixed charge, and the layer was put at the interface by hand. The potentials have no explicit long-range electrostatics. PET-MAD's energies favour large dipoles more than r²SCAN's do, so it probably exaggerates differences between layers. The slab's free faces can set its gap. The melt's height is fixed by an assumed volume for each oxide, which the added thickness mostly repeats.", "note": "This is one small glass. Its step scatters from glass to glass by 0.6 to 1.2 V, depending on the layer, so only the mean of many is a prediction. A state's shares are as the DFT code divides it among the atoms, and another division would give other shares.", "zero_of_the_shifts": "The blank only adds HfO₂ to HfO₂, which should shift nothing, yet its vacuum step lies 0.26 ± 0.05 V from that of the stack with no layer, for an unknown cause. So the zero of these shifts is unsure by about that much, and those from the blank were mostly more negative than the measured ones. This layer's mean shift is negative from the blank and positive from the stack with no layer, so the calculation doesn't show which way it moves a threshold.", "threshold_shift_of_all_cells_V": {"mean": -0.078, "standard_error": 0.077, "cells": 125, "mean_from_the_stack_with_no_layer": 0.182}, "r2SCAN": {"vacuum_step_hafnia_less_silica_eV": -1.19, "slab_gap_eV": 3.646, "highest_filled_state_shares": {"Si": 0.0, "O": 0.94, "Hf": 0.04, "Be": 0.0, "In": 0.01}, "lowest_empty_state_shares": {"Si": 0.02, "O": 0.55, "Hf": 0.07, "Be": 0.02, "In": 0.34}, "threshold_shift_V": -0.727, "largest_force_left_eV_per_angstrom": 0.038, "dopants": {"Be": {"effective_coordination_number": 3.39, "oxygen_bond_angstrom": 1.587, "share_of_its_oxygens_on_Si": 0.25, "share_of_its_oxygens_on_Hf": 0.67}, "In": {"effective_coordination_number": 4.72, "oxygen_bond_angstrom": 2.141, "share_of_its_oxygens_on_Si": 0.25, "share_of_its_oxygens_on_Hf": 0.62}}, "Si_O_Si_bridges": 45, "oxygens_on_one_Si": 6, "O_O_bonds": 0}, "structure_from_the_learned_potentials": {"cell_angstrom": [10.5, 10.5, 28.0], "elements": "Si Si O O Si O Si O O O O O Si O O O Si O O O O Si O O Si O O O O O Si O O O O O O Si O O Si O O O Si O O O O O O Si O Si O O O Si O Si Si O Si Si Si Si Si O Si O Si O O O O Hf O Hf O O Hf O O Hf Hf Hf O Hf Hf O Hf O O O O O O O O Hf Hf O O O Hf Hf O Hf O O O O O Hf O O Hf Hf O O O Hf O O O O O Hf O O O Hf Hf O O O O Hf Hf Hf O O O O Be In Be O O O O O O O In Be Be In O In O O", "tags": "111011001010100101001111001110011000111011100111001000000111101000000110222122221111121121111222212122212212221121122211112111211122212211212121111111111111111111", "positions_angstrom": [[0.34, 8.264, 10.522], [10.252, 5.154, 11.205], [9.501, 7.94, 9.683], [8.092, 8.083, 7.62], [0.182, 2.783, 9.001], [8.166, 8.089, 12.617], [3.524, 4.917, 7.645], [3.116, 3.634, 6.7], [1.654, 8.903, 9.74], [4.098, 6.416, 5.153], [4.067, 3.219, 11.174], [0.769, 2.7, 5.724], [9.032, 8.449, 13.908], [2.774, 8.664, 6.123], [2.64, 6.227, 7.286], [7.601, 1.477, 9.614], [5.498, 5.743, 5.785], [0.274, 4.132, 9.99], [1.29, 6.825, 5.197], [4.812, 10.078, 5.717], [4.011, 8.482, 10.445], [4.439, 4.698, 10.551], [0.503, 6.67, 11.126], [3.414, 0.56, 10.529], [6.309, 0.128, 5.911], [5.06, 5.32, 7.292], [5.563, 8.005, 12.442], [4.073, 5.985, 11.487], [3.498, 4.728, 9.235], [6.863, 2.955, 7.354], [2.055, 2.389, 6.68], [5.136, 1.984, 9.1], [3.006, 8.019, 12.979], [10.346, 6.828, 7.538], [1.585, 2.335, 8.238], [8.13, 5.674, 8.632], [0.697, 1.306, 12.44], [7.246, 0.739, 11.019], [5.823, 1.325, 11.565], [6.619, 6.899, 5.729], [10.172, 0.746, 11.395], [10.285, 1.516, 9.949], [6.933, 7.108, 10.45], [3.594, 10.123, 8.152], [2.75, 7.057, 5.892], [8.611, 5.209, 11.099], [6.059, 4.686, 10.22], [7.03, 9.655, 10.852], [6.418, 1.572, 5.152], [9.166, 7.465, 5.297], [10.339, 9.619, 11.304], [3.431, 10.082, 6.546], [10.021, 4.987, 5.787], [7.791, 7.989, 6.012], [2.642, 0.963, 6.182], [6.151, 4.342, 5.178], [6.517, 0.387, 7.496], [4.09, 7.611, 11.849], [0.094, 8.359, 13.609], [3.146, 9.645, 9.686], [4.541, 1.753, 10.603], [9.66, 3.036, 7.707], [7.39, 5.603, 10.105], [9.029, 7.041, 8.459], [10.364, 6.546, 5.927], [6.956, 3.012, 5.721], [6.589, 1.735, 8.382], [8.534, 3.008, 5.325], [9.867, 3.431, 6.132], [8.569, 0.994, 11.968], [6.921, 8.23, 11.6], [7.341, 9.453, 5.459], [6.054, 7.383, 22.842], [8.447, 9.132, 20.835], [3.247, 0.382, 22.789], [6.878, 3.98, 16.096], [5.725, 2.132, 21.031], [9.864, 0.379, 21.32], [6.054, 0.383, 22.842], [3.197, 9.133, 20.832], [0.706, 6.988, 17.667], [9.581, 9.041, 17.145], [4.093, 4.034, 19.194], [3.363, 2.212, 18.568], [4.807, 2.091, 14.86], [7.198, 9.132, 22.419], [9.728, 7.275, 19.158], [8.486, 2.107, 18.598], [4.612, 7.382, 21.315], [7.271, 3.842, 18.201], [3.318, 9.306, 18.768], [4.552, 0.436, 19.175], [4.926, 3.95, 15.758], [5.725, 5.632, 21.03], [3.196, 2.133, 20.833], [0.805, 0.379, 22.845], [3.196, 5.636, 20.833], [2.088, 0.617, 18.542], [8.495, 3.883, 22.794], [8.32, 5.554, 18.694], [1.95, 5.629, 22.42], [6.054, 3.883, 22.844], [0.475, 9.131, 21.032], [1.486, 7.148, 15.831], [7.199, 5.632, 22.42], [1.95, 2.13, 22.42], [3.206, 2.166, 13.847], [7.199, 2.131, 22.42], [0.804, 3.88, 22.848], [3.245, 3.882, 22.788], [7.167, 7.312, 18.977], [4.38, 7.515, 19.158], [8.446, 2.133, 20.836], [1.778, 8.542, 14.531], [2.136, 3.242, 17.408], [3.246, 7.383, 22.791], [9.862, 7.38, 21.32], [4.613, 3.883, 21.316], [2.122, 5.792, 18.26], [9.58, 3.866, 19.205], [7.456, 1.965, 16.653], [5.637, 7.417, 17.499], [0.474, 5.63, 21.033], [4.546, 9.199, 17.169], [1.503, 8.728, 18.207], [9.717, 5.57, 17.038], [0.474, 2.13, 21.035], [5.88, 0.27, 17.163], [5.92, 0.411, 15.138], [7.243, 0.372, 18.704], [0.806, 7.38, 22.845], [1.951, 9.129, 22.419], [9.862, 3.88, 21.321], [6.654, 2.842, 14.272], [8.495, 7.382, 22.795], [8.496, 0.381, 22.793], [1.494, 4.366, 15.065], [8.301, 9.072, 18.769], [4.614, 0.384, 21.317], [0.541, 0.025, 17.43], [5.724, 9.133, 21.029], [9.711, 0.235, 19.194], [8.446, 5.634, 20.835], [10.406, 4.457, 12.688], [8.405, 8.885, 16.064], [1.31, 2.85, 13.583], [8.522, 6.092, 15.81], [8.645, 7.524, 15.199], [7.187, 5.966, 16.804], [7.079, 8.959, 16.947], [8.636, 9.854, 14.696], [4.379, 6.469, 16.438], [9.784, 2.737, 14.576], [10.031, 1.828, 17.257], [8.062, 1.348, 14.606], [9.381, 4.131, 13.928], [3.149, 5.29, 19.299], [0.231, 3.63, 16.548], [4.433, 1.689, 16.895], [3.075, 4.952, 16.303], [8.379, 4.841, 14.873], [1.431, 10.135, 15.664]]}, "structure_after_r2SCAN": {"cell_angstrom": [10.5, 10.5, 28.0], "elements": "Si Si O O Si O Si O O O O O Si O O O Si O O O O Si O O Si O O O O O Si O O O O O O Si O O Si O O O Si O O O O O O Si O Si O O O Si O Si Si O Si Si Si Si Si O Si O Si O O O O Hf O Hf O O Hf O O Hf Hf Hf O Hf Hf O Hf O O O O O O O O Hf Hf O O O Hf Hf O Hf O O O O O Hf O O Hf Hf O O O Hf O O O O O Hf O O O Hf Hf O O O O Hf Hf Hf O O O O Be In Be O O O O O O O In Be Be In O In O O", "tags": "111011001010100101001111001110011000111011100111001000000111101000000110222122221111121121111222212122212212221121122211112111211122212211212121111111111111111111", "positions_angstrom": [[0.413, 8.238, 10.488], [10.389, 5.136, 11.127], [9.55, 7.925, 9.67], [8.092, 8.083, 7.62], [0.194, 2.791, 8.968], [8.373, 8.008, 12.483], [3.524, 4.917, 7.645], [3.116, 3.634, 6.7], [1.76, 8.874, 9.774], [4.098, 6.416, 5.153], [4.146, 3.2, 11.18], [0.769, 2.7, 5.724], [9.366, 8.34, 13.686], [2.774, 8.664, 6.123], [2.64, 6.227, 7.286], [7.634, 1.503, 9.596], [5.498, 5.743, 5.785], [0.344, 4.157, 9.87], [1.29, 6.825, 5.197], [4.812, 10.078, 5.717], [4.208, 8.447, 10.274], [4.55, 4.652, 10.509], [0.617, 6.644, 11.023], [3.506, 0.499, 10.568], [6.309, 0.128, 5.911], [5.06, 5.32, 7.292], [5.734, 8.036, 12.37], [4.262, 5.978, 11.408], [3.556, 4.689, 9.23], [6.863, 2.955, 7.354], [2.055, 2.389, 6.68], [5.157, 1.959, 9.129], [3.211, 8.064, 12.742], [10.346, 6.828, 7.538], [1.585, 2.335, 8.238], [8.13, 5.674, 8.632], [0.888, 1.232, 12.31], [7.348, 0.748, 11.003], [5.914, 1.292, 11.584], [6.619, 6.899, 5.729], [10.281, 0.732, 11.321], [10.296, 1.53, 9.904], [7.012, 7.066, 10.423], [3.594, 10.123, 8.152], [2.75, 7.057, 5.892], [8.734, 5.182, 11.088], [6.171, 4.6, 10.21], [7.194, 9.661, 10.809], [6.418, 1.572, 5.152], [9.166, 7.465, 5.297], [10.364, 9.617, 11.206], [3.431, 10.082, 6.546], [10.021, 4.987, 5.787], [7.791, 7.989, 6.012], [2.642, 0.963, 6.182], [6.151, 4.342, 5.178], [6.517, 0.387, 7.496], [4.316, 7.605, 11.685], [0.405, 8.205, 13.301], [3.238, 9.616, 9.678], [4.606, 1.713, 10.646], [9.66, 3.036, 7.707], [7.48, 5.552, 10.123], [9.029, 7.041, 8.459], [10.364, 6.546, 5.927], [6.956, 3.012, 5.721], [6.589, 1.735, 8.382], [8.534, 3.008, 5.325], [9.867, 3.431, 6.132], [8.69, 1.009, 11.944], [7.097, 8.224, 11.532], [7.341, 9.453, 5.459], [6.645, 7.271, 22.556], [9.037, 9.02, 20.548], [3.838, 0.27, 22.503], [7.312, 3.859, 15.855], [6.316, 2.021, 20.745], [10.454, 0.267, 21.034], [6.644, 0.271, 22.556], [3.788, 9.022, 20.546], [1.229, 6.894, 17.406], [10.119, 8.908, 16.89], [4.654, 3.928, 18.896], [3.911, 2.1, 18.286], [5.255, 1.94, 14.57], [7.789, 9.02, 22.133], [10.277, 7.173, 18.896], [9.002, 1.992, 18.331], [5.203, 7.271, 21.029], [7.8, 3.726, 17.982], [3.869, 9.202, 18.486], [5.127, 0.325, 18.882], [5.355, 3.795, 15.489], [6.316, 5.52, 20.744], [3.787, 2.022, 20.547], [1.396, 0.267, 22.559], [3.787, 5.524, 20.547], [2.649, 0.497, 18.277], [9.086, 3.771, 22.508], [8.837, 5.452, 18.429], [2.541, 5.518, 22.134], [6.645, 3.772, 22.558], [1.066, 9.019, 20.746], [1.94, 7.07, 15.557], [7.79, 5.52, 22.134], [2.54, 2.018, 22.134], [3.591, 1.92, 13.616], [7.79, 2.019, 22.134], [1.395, 3.768, 22.562], [3.836, 3.77, 22.502], [7.702, 7.209, 18.722], [4.929, 7.396, 18.877], [9.037, 2.022, 20.55], [2.053, 8.498, 14.279], [2.645, 3.124, 17.184], [3.837, 7.271, 22.505], [10.453, 7.268, 21.034], [5.204, 3.771, 21.03], [2.649, 5.688, 17.993], [10.165, 3.763, 18.883], [7.93, 1.861, 16.417], [6.151, 7.304, 17.219], [1.065, 5.518, 20.747], [5.074, 9.086, 16.886], [2.055, 8.622, 17.928], [10.202, 5.51, 16.767], [1.064, 2.019, 20.749], [6.417, 0.162, 16.893], [6.422, 0.298, 14.86], [7.796, 0.264, 18.447], [1.397, 7.268, 22.559], [2.542, 9.017, 22.133], [10.453, 3.768, 21.035], [7.109, 2.744, 14.046], [9.086, 7.271, 22.509], [9.086, 0.269, 22.507], [1.959, 4.252, 14.85], [8.836, 8.952, 18.508], [5.204, 0.272, 21.031], [1.063, -0.073, 17.21], [6.315, 9.021, 20.743], [10.268, 0.107, 18.931], [9.037, 5.522, 20.549], [10.703, 4.389, 12.534], [8.923, 8.781, 15.844], [1.712, 2.691, 13.444], [8.975, 5.972, 15.59], [9.068, 7.411, 14.987], [7.655, 5.838, 16.589], [7.602, 8.862, 16.708], [9.088, 9.749, 14.494], [4.89, 6.348, 16.165], [10.228, 2.653, 14.435], [10.536, 1.703, 17.008], [8.538, 1.258, 14.356], [9.794, 4.015, 13.772], [3.711, 5.185, 19.012], [0.725, 3.558, 16.416], [4.929, 1.543, 16.602], [3.569, 4.841, 16.034], [8.783, 4.739, 14.663], [1.826, 10.11, 15.383]]}, "run_times": ["melt and quench of 2 cells with the learned potential PET-MAD, 64 runs (162 atoms): 2,107 to 5,176 s each on 4 vCPUs (AMD EPYC, Intel Xeon).", "r²SCAN relaxation, 128 runs (162 atoms): 114 to 849 s each on 16 vCPUs (AMD EPYC, Intel Xeon).", "HSE06 single point, 4 runs (162 atoms): 663 to 802 s each on 16 vCPUs (Intel Xeon)."]}